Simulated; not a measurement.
{"formula": "Fr2NpO3", "space_group": "Cmc2_1", "property": "Bader charges", "method": {"name": "r²SCAN+U (U = 1 eV on Np), with Bader's analysis of the density", "program": "our DFT code", "known_error": "In our tests on over 100 crystals, our DFT code's and VASP's mean charges of an element differed by 0.01 e in the median, and by about 0.3 e at most, in perchlorates, where our DFT code's match a calculation with all the electrons."}, "notes": ["A Bader charge is not an oxidation state: in a salt it's usually smaller, and in an alloy it also counts how the atoms share the space.", "Our own script averages the atoms' charges, and gives any maximum of the density on a bond between two like atoms of a non-metal or metalloid to those atoms.", "The values leave out spin–orbit coupling.", "The remaining notes are on the crystal's structure and ground state.", "Nearly all the compounds of Fr from which the hull is built are copies of like elements' compounds, so a missing competing phase is likelier than usual.", "The ground state's moments on neptunium are the spins alone, without the orbital moments that spin–orbit coupling brings. The real moments on neptunium, and their order, may be quite different, or they may vanish.", "With spin–orbit coupling a gap in r²SCAN+U is usually too narrow, so it needn't be nearer the real one than the gap without.", "r²SCAN+U can choose the wrong magnetic order, or give one to a crystal that really has none."], "caution": "The crystal's structure or ground state is in some doubt; see the notes after the results.", "structure": {"cell": {"a": 11.853, "b": 7.819, "c": 6.519}, "sites": [["Fr", "8b", 0.1642, 0.1413, 0], ["Np", "4a", 0, 0.4153, 0.4726], ["O", "4a", 0, 0.1565, 0.4299], ["O", "8b", 0.1167, 0.4896, 0.7292]], "relaxed_in": "r²SCAN+U (U = 1 eV on Np)", "starting_structure": "a guess, made by putting other elements into another crystal's structure, with its cell estimated from like compounds, by learned potentials and a fit to DFT's volumes"}, "values": {"mean_charges_e": {"Fr": 0.83, "Np": 2.32, "O": -1.33}, "mean_basin_volumes_Å3": {"Fr": 38.6, "Np": 19.6, "O": 18.0}}, "ground_state": {"method": "r²SCAN+U", "program": "our DFT code", "energy_above_hull_meV_per_atom": 0, "magnetic_order": "ferromagnetic", "kind_of_order_is_decided_in_this_method": false}, "notes_on_the_results": {"notes": ["The remaining notes are on the crystal's structure and ground state.", "The magnetic order is undecided, since the lowest states are too close to rank with confidence.", "The gap depends on the order: in r²SCAN+U and on the same k-points, another state, with opposed spins and no net moment, has a gap that is 0.08 eV wider.", "An order of the f orbitals strains the crystal by up to 0.7% and shifts atoms by up to 0.06 Å, which is averaged out in the structure that is given."]}, "run_times": {"this_property": ["Our DFT code, r²SCAN+U single point with Bader charges (12 atoms, 144 k-points, spin-polarised): 79 s on 16 vCPUs (AMD EPYC)."]}}